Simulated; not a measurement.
{"formula": "ZnNb6Te8", "space_group": "P-3", "property": "electric field gradients and quadrupole couplings", "method": {"name": "r²SCAN", "program": "dft", "known_error": "In our tests on 74 crystals, 83 quadrupole couplings of various elements lay typically 10% from the measured ones, and within 25% four times in five, though small ones can be far off."}, "notes": ["The gradients are for atoms at rest. Vzz is the tensor's principal value of largest size. A coupling is the size of eQVzz/h, for the isotope's tabulated quadrupole moment Q (Stone, IAEA, INDC(NDS)-0833, 2021). A site's number counts its element's sites in the structure's order.", "Spin–orbit coupling is left out, which can move the gradients at and beside Te. In our tests it moved some heavy elements' by next to nothing, and Bi's in Bi₂Se₃ by over half."], "caution": "Some of these results are doubtful; see the notes after them.", "values": {"sites": {"Zn": {"Vzz_1e21_V_per_m2": 0.63, "asymmetry": 0.0, "isotope": "67Zn", "quadrupole_coupling_size_MHz": 1.86, "highest_NQR_line_MHz": 0.559}, "Nb": {"Vzz_1e21_V_per_m2": -3.49, "asymmetry": 0.53, "Vzz_axis": "at right angles to c (towards a neighbouring Te)", "isotope": "93Nb", "quadrupole_coupling_size_MHz": 27.0, "highest_NQR_line_MHz": 4.39}, "Te1": {"Vzz_1e21_V_per_m2": 2.37, "asymmetry": 0.0}, "Te2": {"Vzz_1e21_V_per_m2": -2.93, "asymmetry": 0.57}}}, "structure": {"cell": {"a": 10.77, "c": 3.659}, "sites": [["Zn", "1a", 0, 0, 0], ["Nb", "6g", 0.1012, 0.4883, 0.25], ["Te", "2d", "1/3", "2/3", 0.7502], ["Te", "6g", 0.0639, 0.7278, 0.2499]], "relaxed_in": "r²SCAN", "starting_structure": "a calculated one from the Alexandria database"}, "ground_state": {"method": "r²SCAN", "program": "dft", "energy_above_hull_meV_per_atom": 81, "magnetic_order": "none"}, "notes_on_the_results": {"notes": ["By Löwdin's projections, Nb's d orbitals hold 4.41 electrons, and dxy + dx²−y² − (dxz + dyz)/2 − dz² is −0.19, with z along the axis of Vzz. These counts move charge from anions to cations, so they compare only between sites with like neighbours, and to about 0.03 electron. A positive imbalance makes Vzz more positive, but uneven p orbitals, which aren't counted, often outweigh it.", "At Zn, Te1 and Te2, a coarser mesh of k-points may change the gradient by up to a quarter, or by 0.04 × 10²¹ V/m² where it is small."]}, "run_times": {"this_property": ["r²SCAN single point with electric field gradients, 2 runs (15 atoms): 20 s (350 k-points) and 35 s (504 k-points) on 16 vCPUs (Intel Xeon).", "r²SCAN single point (15 atoms, 350 k-points): 39 s on 16 vCPUs (Intel Xeon).", "Together these used 25 vCPU-minutes."]}}